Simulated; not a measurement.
{"formula": "LaAgSi", "space_group": "P6_3mc", "property": "Bader charges", "method": {"name": "r²SCAN, with Bader's analysis of the density", "program": "our DFT code", "known_error": "In our tests on over 100 crystals, our DFT code's and VASP's mean charges of an element differed by 0.01 e in the median, and by about 0.3 e at most, in perchlorates, where our DFT code's match a calculation with all the electrons."}, "notes": ["A Bader charge is not an oxidation state: in a salt it's usually smaller, and in an alloy it also counts how the atoms share the space.", "Our own script averages the atoms' charges, and gives any maximum of the density on a bond between two like atoms of a non-metal or metalloid to those atoms.", "Electrons between the atoms, as in an electride, count as an atom's unless the density has a maximum there."], "values": {"mean_charges_e": {"La": 1.6, "Ag": -0.65, "Si": -0.95}, "mean_basin_volumes_Å3": {"La": 22.7, "Ag": 22.9, "Si": 25.4}}, "structure": {"cell": {"a": 4.471, "c": 8.203}, "sites": [["La", "2a", 0, 0, 0], ["Ag", "2b", "1/3", "2/3", 0.2485], ["Si", "2b", "1/3", "2/3", 0.7554]], "relaxed_in": "r²SCAN", "starting_structure": "a calculated one from the Open Quantum Materials Database"}, "ground_state": {"method": "r²SCAN", "program": "our DFT code", "energy_above_hull_meV_per_atom": 0, "magnetic_order": "none"}, "run_times": {"this_property": ["Our DFT code, r²SCAN single point with Bader charges (6 atoms, 726 k-points): 13 s on 4 vCPUs (AMD EPYC)."]}}